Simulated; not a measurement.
{"formula": "Ba2ZnWO6", "space_group": "Fm-3m", "property": "spin–orbit splittings at the band edges", "method": {"name": "r²SCAN with spin–orbit coupling", "program": "dft", "known_error": "In our tests on 11 semiconductors with no atom heavier than tellurium, r²SCAN's split-off energies were typically 5% under the measured ones (in Carrier and Wei, arXiv:cond-mat/0403409), while its gaps are usually too narrow, and its spin splittings have had only one test against measurement (Sakano et al., arXiv:1205.3005)."}, "notes": ["The bands, and so the gap, were made self-consistent with spin–orbit coupling, with no atom moved.", "The crystal has an inversion, which with time reversal keeps every level twofold, so no band's spins are split.", "The remaining notes are on the crystal's structure and ground state.", "In a wide-gap oxide of Ti, V, Nb, Ta, Mo or W, the gap in r²SCAN is typically 0 to 15% below the measured edge of absorption, by our tests."], "structure": {"cell": {"a": 8.126}, "sites": [["Ba", "8c", 0.25, 0.25, 0.25], ["Zn", "4a", 0, 0, 0], ["W", "4b", 0.5, 0.5, 0.5], ["O", "24e", 0.2627, 0, 0]], "relaxed_in": "r²SCAN", "starting_structure": "a calculated one from the Materials Project"}, "values": {"r²SCAN_gap_without_the_coupling_eV": 3.43, "r²SCAN_gap_with_the_coupling_eV": 3.35, "valence_top_at": "L", "conduction_bottom_at": "X", "valence_spin_splitting_meV": 0, "valence_spin_splitting_coefficient_α_eV_Å": 0, "conduction_spin_splitting_meV": 0, "conduction_spin_splitting_coefficient_α_eV_Å": 0}, "ground_state": {"method": "r²SCAN", "program": "dft", "energy_above_hull_meV_per_atom": 0, "magnetic_order": "none"}, "notes_on_the_results": {"notes": ["Without the coupling, neither edge is a threefold level that lies clear of the other bands, so no split-off energy is given."]}, "run_times": {"this_property": ["r²SCAN+SOC single point with band energies (10 atoms, 4×4×4 k-mesh, with a search for the band edges): 15 s on 16 vCPUs (AMD EPYC)."]}}